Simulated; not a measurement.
{"formula": "PdPt", "space_group": "P4/mmm", "property": "Bader charges", "method": {"name": "r²SCAN, with Bader's analysis of the density", "program": "our DFT code", "known_error": "In our tests on over 100 crystals, our DFT code's and VASP's mean charges of an element differed by 0.01 e in the median, and by about 0.3 e at most, in perchlorates, where our DFT code's match a calculation with all the electrons."}, "notes": ["A Bader charge is not an oxidation state: in a salt it's usually smaller, and in an alloy it also counts how the atoms share the space.", "Our own script averages the atoms' charges, and gives any maximum of the density on a bond between two like atoms of a non-metal or metalloid to those atoms.", "Electrons between the atoms, as in an electride, count as an atom's unless the density has a maximum there.", "The values leave out spin–orbit coupling."], "caution": "The crystal's structure or ground state is in some doubt; see the notes after the results.", "structure": {"cell": {"a": 2.769, "c": 3.933}, "sites": [["Pd", "1a", 0, 0, 0], ["Pt", "1d", 0.5, 0.5, 0.5]], "relaxed_in": "r²SCAN", "starting_structure": "a calculated one from the Alexandria database"}, "values": {"mean_charges_e": {"Pd": 0.14, "Pt": -0.14}, "mean_basin_volumes_Å3": {"Pd": 13.9, "Pt": 16.3}}, "ground_state": {"method": "r²SCAN", "program": "our DFT code", "energy_above_hull_meV_per_atom": 8, "magnetic_order": "ferromagnetic", "kind_of_order_is_decided_in_this_method": false}, "notes_on_the_results": {"notes": ["The remaining notes are on the crystal's structure and ground state.", "The crystal lies 8 meV per atom above another structure of this formula, one from the Materials Project in space group R-3m.", "The magnetic order is undecided, since the lowest states are too close to rank with confidence. DFT often gives a metal weak moments that the real one lacks, so this one's may not be real.", "The moments vanish in a run with spin–orbit coupling, so the magnetic order that is given may exist only without it."]}, "run_times": {"this_property": ["Our DFT code, r²SCAN single point with Bader charges (2 atoms, 6,936 k-points, spin-polarised): 42 s on 4 vCPUs (Intel Xeon)."]}}